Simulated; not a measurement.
{"formula": "YCuO2", "space_group": "R-3m", "property": "point defect", "of": {"defect": "F on O's site"}, "method": {"name": "HSE06 supercell at one k-point, with the atoms held where r²SCAN left them after a search in PBEsol, and corrected for its size", "program": "VASP 6.6.1, with our DFT code for the band gap and the permittivities, and pydefect 0.10.1 for the correction", "known_error": "Twenty donors' levels were 0.13 eV from measured ones on average, but the eight deeper than 0.1 eV were 0.3 off and the worst 1.2."}, "notes": ["Charges from +1 to −3 were calculated, in a supercell of 64 atoms whose images lie 9.9 Å apart. There, at one mean-value k-point, away from Γ, VASP relaxed 16 defect structures with PBEsol, and then, with r²SCAN, the best at each charge that the defect held. A relaxation stops, often at its first step in the second functional, once it is predicted to gain under 4 meV more in the first or 8 meV in the second, and that gain is counted. One that runs out of steps may have up to 50 meV left. The size correction (after Kumagai and Oba) uses a static permittivity of 7.7 to 11.7 by axis.", "A charge more negative than −1 would be unusual for this defect, and isn't counted. Its last electrons may be trapped on the host's atoms beside it.", "Only the nearest neighbours are listed, so longer bonds may be left out.", "The remaining notes are on the crystal's structure and ground state.", "r²SCAN binds monovalent Cu in oxides too weakly against divalent Cu and the metal, by about 0.1 eV for each Cu atom in our test against measurement. So it makes Cu₂O unstable against CuO and Cu, though the real one is stable.", "r²SCAN puts Cu's and Ag's filled d levels too high, so such a compound's gap is typically 0.8 to 1.5 eV too narrow, and can close."], "caution": "Some of these results are doubtful; see the notes after them.", "structure": {"cell": {"a": 3.533, "c": 17}, "sites": [["Y", "3a", 0, 0, 0], ["Cu", "3b", 0, 0, 0.5], ["O", "6c", 0, 0, 0.3936]], "relaxed_in": "r²SCAN", "starting_structure": "a calculated one from the Materials Project"}, "values": {"host_band_gap_eV": 3.92, "stable_charges": [1, 0, -1], "further_charges_may_be_stable": true, "transition_levels": [{"charges": "+1/0", "above_valence_band_eV": 2.73, "below_conduction_band_eV": 1.19}, {"charges": "0/-1", "above_valence_band_eV": 2.84, "below_conduction_band_eV": 1.07}]}, "ground_state": {"method": "r²SCAN", "program": "our DFT code", "energy_above_hull_meV_per_atom": 21, "magnetic_order": "none"}, "notes_on_the_results": {"notes": ["VASP then ran HSE06 on five of the defect's structures and on the perfect cell, with the atoms held. Those are the states that were stable in r²SCAN or might become so, and the hybrid hasn't tested any other charge. The valence-band top is the perfect cell's highest level, moved by r²SCAN's step from its k-point to the true top, and the gap of 3.9 eV is HSE06's by our DFT code.", "The study in r²SCAN has these doubts. At a charge of −3, but for the move of the conduction-band bottom to HSE06's, electrons are bound hardly more deeply than in the perfect crystal, if at all, and may lie on the host. So that charge isn't counted. Whether a charge more negative than −1 is stable isn't known, since that turns on an energy that this method can't give. The hybrid ran only on its structures, so a level beside a charge of −3 isn't settled here either.", "As the Fermi level rises through the gap, the defect's charge seems to go from +1 to 0, then −1, then −3. (+1/0) lies 2.73 eV above the valence-band top and 1.19 eV below the conduction-band bottom. (0/−1) lies 2.84 eV above the valence-band top and 1.07 eV below the conduction-band bottom. (−1/−3) isn't settled, and came out 3.62 eV above the valence-band top and 0.30 eV below the conduction-band bottom. It takes more than one electron at once (negative U), and there the charge −2 lies 0.14 eV higher.", "Counting from the valence-band top, the study from r²SCAN's energies, in the same gap, has (+1/0) at 2.49 eV; (0/−1) at 2.73 eV; (−1/−3) at 3.47 eV. Not all of that study's levels are settled.", "At a charge of +1, it has 1 Cu at 1.87 Å and 3 Y at 2.44 Å, where O had 1 Cu at 1.81 Å and 3 Y at 2.28 Å. At a charge of 0, with one unpaired electron and 70% of the atoms' spin on three Cu and one Y, it has 3 Y at 2.30 to 2.38 Å, 1 Cu at 2.46 Å and 1 O at 2.77 Å, where O had 1 Cu at 1.81 Å, 3 Y at 2.28 Å and 1 O at 2.89 Å, and one Cu atom has moved 1.1 Å off its site. At a charge of −1, it has 3 Y at 2.28 to 2.41 Å, 1 Cu at 2.41 Å and 1 O at 2.73 Å, where O had 1 Cu at 1.81 Å, 3 Y at 2.28 Å and 1 O at 2.89 Å, and one Cu atom has moved 0.9 Å off its site. At a charge of −3, it has 3 Y at 2.21 to 2.40 Å, 1 Cu at 2.37 Å and 1 O at 2.63 Å, where O had 1 Cu at 1.81 Å and 3 Y at 2.28 Å, and lies 0.4 Å off the site, and 2 Cu atoms have moved 1.0 Å towards the defect's site.", "That near the conduction-band bottom, and at so high a charge, (−1/−3) may not lie in the gap at all, given the error of the correction for the cell's size.", "The charge 0 is stable by only 0.05 eV, which is within this method's error, so it may not be stable at all. HSE06 often makes so wide a gap too narrow, by a few tenths of an eV or, in the widest, by over 2 eV, so levels may lie further from one edge or both than is given, and one just inside the true gap may be missed.", "Another form of this crystal is 1 meV per atom lower, so this one may be unstable to a distortion that this supercell can't hold."]}, "run_times": {"this_property": ["Our DFT code, r²SCAN single point (4 atoms, 196 k-points): 4 s on 4 vCPUs (AMD EPYC).", "Our DFT code, HSE06 single point with band energies, 2 runs (4 atoms, 196 k-points): 15 s (bands at 1 k-point) and 17 s (bands at 3 k-points) on 16 vCPUs (AMD EPYC).", "Our DFT code, r²SCAN single point with band energies (4 atoms, 320 k-points, bands at 4 k-points): 4 s on 4 vCPUs (AMD EPYC).", "Our DFT code, r²SCAN DFPT Γ-point phonons, permittivity and Born charges with their ground state (4 atoms, 256 k-points, further k-points of its own for the field's response): 19 s on 4 vCPUs (AMD EPYC).", "pydefect, finite-size charge corrections, 21 runs: 2 to 3 s each on 4 vCPUs (AMD EPYC), summing to 59 s.", "Its runs, timed or not, include those on the perfect crystal, and the semilocal search for the defect's structures."]}}